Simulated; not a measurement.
{"formula": "Y4TeSe5", "space_group": "C2/m", "property": "orbital make-up of the electronic states", "method": {"name": "r²SCAN+rVV10, with Löwdin's projections of the states", "program": "our DFT code", "known_error": "In our tests on 61 crystals, our DFT code and VASP agreed within 0.05 eV on a centre and 1 point on a share nine times in ten, but another choice of orbitals often changes a share by 10 to 60% of itself, and typically moves a centre by 0.1 eV, or by 0.3 for an early metal's d and 0.7 for a metal's p."}, "notes": ["Our DFT code projects the states on free atoms' orbitals, made orthogonal by Löwdin's method, and our own script averages over energy, so counts and shares are approximate.", "A shell's centre is the mean energy of the middle 80% of its filled states, over all its element's atoms, and its marks are the means around their 10% and 90% points. Its count includes its share of the bonds, so a formally empty shell has one too.", "Energies are from the valence-band top, and states are counted down to −17 eV. A shell may have gaps between its marks, so its centre is a mean and needn't be a level. Weight in a distant band can pull a mark far out, and the centre too.", "The shares of the highest filled and the lowest empty state are means over any states that are degenerate with them. Those within 0.3 eV can differ, since a flatter band nearby can outweigh that state.", "The rest of the states lies in shells that aren't named, such as most elements' outer s, or in no orbital, as between the atoms. Most metals' empty p shells aren't projected on, so their neighbours' counts and shares take in part of that weight.", "The d shell of Y is wide enough to take in part of the neighbours' states, so its weight in the filled states can be too high.", "These states are calculated without spin–orbit coupling, which would split Se 4p and Te 5p."], "caution": "The crystal's structure or ground state is in some doubt; see the notes after the results.", "structure": {"cell": {"a": 17.899, "b": 4.146, "c": 8.46, "beta": 107.97}, "sites": [["Y", "4i", 0.1863, 0, 0.1313], ["Y", "4i", 0.4922, 0, 0.7244], ["Te", "2a", 0, 0, 0], ["Se", "2c", 0, 0, 0.5], ["Se", "4i", 0.3324, 0, 0.66], ["Se", "4i", 0.341, 0, 0.1259]], "relaxed_in": "r²SCAN+rVV10", "starting_structure": "a calculated one from the Alexandria database"}, "values": {"filled_shells": {"Y 4d": {"electrons_per_atom": 1.8, "centre_eV": null, "lower_mark_eV": null, "upper_mark_eV": -1.1}, "Te 5s": {"electrons_per_atom": 1.6, "centre_eV": -11.12, "lower_mark_eV": -11.3, "upper_mark_eV": -10.7}, "Te 5p": {"electrons_per_atom": 4.6, "centre_eV": -2.78, "lower_mark_eV": -4.0, "upper_mark_eV": -1.1}, "Se 4p": {"electrons_per_atom": 4.7, "centre_eV": -1.9, "lower_mark_eV": -3.4, "upper_mark_eV": -0.7}}, "shares_within_0.3_eV_of_the_valence_band_top_percent": {"Se 4p": 78, "Te 5p": 11, "Y 4d": 9, "the rest": 2}, "shares_within_0.3_eV_of_the_conduction_band_bottom_percent": {"Y 4d": 91, "Se 4p": 3, "Te 5p": 3, "the rest": 4}, "shares_of_the_highest_filled_state_percent": {"Se 4p": 74, "Te 5p": 15, "Y 4d": 9, "the rest": 2}, "shares_of_the_lowest_empty_state_percent": {"Y 4d": 95, "Se 4p": 1, "the rest": 4}}, "ground_state": {"method": "r²SCAN+rVV10", "program": "our DFT code", "energy_above_hull_meV_per_atom": 97, "magnetic_order": "none"}, "notes_on_the_results": {"notes": ["Part of Y 4d lies far down, among the s bands, which pull its lower mark down to −10.4 eV, and can pull its centre too, which comes out at −3.00 eV, so neither is given as a value.", "The remaining notes are on the crystal's structure and ground state.", "In r²SCAN+rVV10, a gap as narrow as this crystal's is often half the real one, or less."]}, "run_times": {"this_property": ["Our DFT code, r²SCAN+rVV10 single point with density of states (10 atoms, 196 k-points, 1,372-point k-mesh for the density of states): 48 s on 16 vCPUs (AMD EPYC)."]}}